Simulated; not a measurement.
{"formula": "Li2UMoO6", "space_group": "P1", "property": "refractive index and optical absorption", "method": {"name": "r²SCAN+U by independent particles, moved to HSE06's gap, without excitons, local fields, phonons or spin–orbit coupling", "program": "dft", "known_error": "We have no test on magnets, and in our tests on 54 other crystals with direct gaps over 1.2 eV, it missed the refractive index measured below the gap by 3% on average."}, "notes": ["In a magnet one shift for all transitions is crude, and those within an ion's own shell, which colour many such crystals, are missing. With uranium, spin–orbit coupling could lower the edge by anything from almost nothing to about 1.2 eV, and no value from this spectrum is corrected for that. If p, d or f levels of uranium form a band edge, spin–orbit coupling mixes them, which can brighten a weak or forbidden transition, though not one that parity forbids. r²SCAN+U misplaces the f levels of uranium, so the transitions from or to them are unreliable.", "Spin–orbit coupling, which is left out, may change the gap and this spectrum.", "The onsets share the error of HSE06's gap. In our one test on a magnet of a 4d or 5d metal HSE06's gap was about 2 eV wider than the measured one, and in 44 magnetic insulators of 3d metals it missed by 0.7 eV on average.", "The remaining notes are on the crystal's structure and ground state.", "The gap in r²SCAN+U may be too narrow, but a U on Mo or W can also open a gap in a crystal that is really a metal.", "r²SCAN+U can choose the wrong magnetic order, or give one to a crystal that really has none.", "With a U, an order of the d orbitals can distort a crystal far more than it really does."], "caution": "Some of these results are doubtful; see the notes after them.", "values": {"refractive_index_at_long_wavelengths": 2.47, "electronic_permittivity": 6.11, "refractive_index_at_589_nm": 3.16, "refractive_index_at_589_nm_by_polarisation": {"at 50° from a": 2.85, "at 18° from c": 3.09, "at 20° from b": 3.53}, "birefringence_at_long_wavelengths": 0.155, "birefringence_at_589_nm": 0.679, "abbe_number": null, "onset_of_direct_absorption_at_1_per_μm_eV": 1.64, "onset_above_band_gap_eV": 0.14, "onset_of_direct_absorption_at_10_per_μm_eV": 2.1, "direct_absorption_at_589_nm_per_μm": 11, "efficiency_of_an_ideal_solar_cell_0.5_μm_thick_by_direct_absorption_percent": 26.6}, "structure": {"cell": {"a": 5.224, "b": 5.267, "c": 5.624, "alpha": 62.84, "beta": 62.4, "gamma": 60.31}, "sites": [["Li", "1a", 0, 0, 0], ["Li", "1a", 0.487, 0.5076, 0.5069], ["U", "1a", 0.2745, 0.2844, 0.1584], ["Mo", "1a", 0.7739, 0.7887, 0.6562], ["O", "1a", 0.0445, 0.3961, 0.8948], ["O", "1a", 0.1538, 0.89, 0.3919], ["O", "1a", 0.4003, 0.6747, 0.8813], ["O", "1a", 0.5358, 0.1775, 0.3913], ["O", "1a", 0.6736, 0.0408, 0.8859], ["O", "1a", 0.88, 0.5613, 0.3941]], "relaxed_in": "r²SCAN+U (U = 1 eV on uranium and 2.7 eV on Mo)", "starting_structure": "a calculated one from the Alexandria database"}, "ground_state": {"method": "r²SCAN+U", "program": "dft", "energy_above_hull_meV_per_atom": 93, "magnetic_order": "antiferromagnetic", "kind_of_order_is_decided_in_this_method": false}, "notes_on_the_results": {"notes": ["Every transition is moved up by 0.31 eV, which makes the least direct gap 1.63 eV, as in HSE06. The band gap in HSE06 is 1.51 eV, and without phonons nothing is absorbed between the two.", "The transition across r²SCAN+U's least direct gap is forbidden or nearly so: its Kane energy 2|p|²/m is under 0.01 eV. No transition at that point up to 3.0 eV higher has a mean Kane energy of 1 eV.", "The polarisations' onsets lie close together: their spread, from where one reaches 1 per μm to where all do, is 0.04 eV.", "Up to 9 eV, the mean ε₂, smoothed by 0.1 eV, has peaks of 4.5 at 2.2 eV and 4.7 at 6.2 eV.", "Light of 589 nm lies above the direct gap, so the index there is the real part of a complex one, which we haven't tested and which can change fast with the wavelength. The mean index doesn't rise from 656 nm to 486, where it is 2.83 and 2.22, so it has no Abbe number.", "Sunlight (AM1.5G) offers 28.8 mA/cm² above the band gap of 1.51 eV, of which a film 500 nm thick on a mirror, with no reflection at its front, absorbs 24.0 by direct transitions. With only the radiative loss of a perfect absorber with that gap, a film's efficiency would be 26.6%.", "HSE06 can hold up moments and open a false gap in a compound of a 4d or 5d metal that is really a metal, as many ruthenates and molybdates are.", "The remaining notes are on the crystal's structure and ground state.", "The crystal's relaxation began in space group R3 with 10 atoms in the primitive cell, and didn't keep that symmetry.", "Started from a learned potential's guess instead, DFT relaxes the crystal into another form, with space group R-3 and 11.46 Å³ per atom, which is 5 meV per atom lower.", "The magnetic order is undecided, since the lowest states are too close to rank with confidence."]}, "run_times": {"this_property": ["HSE06 single point with band energies, 2 runs (20 atoms, 32 k-points, bands at 3 k-points, spin-polarised): 5.8 to 9.1 min each on 16 vCPUs (Intel Xeon).", "PBEsol+U single point, 2 runs (20 atoms, 12 k-points, spin-polarised): 22 to 33 s each on 4 vCPUs (Intel Xeon).", "PBEsol+U search for the lowest filling of the orbitals (20 atoms, 12 k-points, spin-polarised, light settings): 70 s on 4 vCPUs (Intel Xeon).", "r²SCAN+U single point with independent-particle optics, 2 runs (20 atoms, 256 k-points, spin-polarised): 6.6 min (1 k-point for the optics, 60 empty bands) and 53 min (87 empty bands, k·p interpolation between the k-points) on 16 vCPUs (Intel Xeon).", "Together these used 20 vCPU-hours."]}}